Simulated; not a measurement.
{"formula": "ZrNi2Ge3", "space_group": "I4/mmm", "property": "optical response and colour of a metal", "method": {"name": "r²SCAN", "program": "dft", "known_error": "In our tests on 21 metals, its reflectance near 633 nm missed the measured one by 4 percentage points in the median, but by 19 to 28 in copper, TiN and AuAl₂, and in an earlier test by 38 in VN."}, "notes": ["The spectrum is that of independent particles, without local fields or spin–orbit coupling. The free electrons' damping isn't calculated, but taken as 0.1 eV. The transitions between bands are smeared by 0.1 eV, and their lifetimes, which would smooth peaks and dips, are left out.", "A reflectance is a flat surface's at normal incidence, and the colour is that of its mirror reflection in daylight. They and ε are means over polarisations. The film is free-standing and has that mean ε, and the sunlight is AM1.5G. The sphere is far smaller than the wavelength, and a value for a range is a mean over photon energy.", "The lowest plasmon is taken as the first energy at which ε₁ rises through zero with an ε₂ under 2, or under 5 if that zero is sharp. The strongest peak of energy loss can lie far higher. Over 8 eV ε₁ often grazes zero, so the plasmon can be many eV wide, and another zero could have counted. Its energy hasn't been tested against measurement."], "values": {"unscreened_plasma_energy_of_free_electrons_eV": 3.72, "least_unscreened_plasma_energy_over_polarisations_eV": 2.33, "polarisation_of_plasmon_and_onset": "across c", "lowest_plasmon_eV": 17.77, "interband_onset_eV": null, "reflectance_percent": {"450 nm": 55, "550 nm": 53, "633 nm": 56, "650 nm": 57}, "permittivity_at_633_nm": {"ε1": 0.88, "ε2": 25}, "interband_ε2": {"0.5 eV": 42, "0.75 eV": 28, "1 eV": 25, "1.25 eV": 23, "1.5 eV": 28, "2 eV": 24, "3 eV": 18, "5 eV": 12}, "colour_CIELAB": {"L*": 78, "a*": 3, "b*": -1, "C*": 3}, "sunlight_absorbed_by_an_opaque_piece_percent": 44, "daylight_through_a_10_nm_film_percent": 20, "width_of_hyperbolic_range_eV": 0.0, "absorption_of_a_small_sphere_in_water_um2_per_um3": {"400 to 700 nm": 12, "700 to 1350 nm": 4.2}, "mean_interband_ε2_from_800_to_2500_nm": 28}, "structure": {"cell": {"a": 3.917, "c": 23.904}, "sites": [["Zr", "4e", 0, 0, 0.1538], ["Ni", "4d", 0, 0.5, 0.25], ["Ni", "4e", 0, 0, 0.3993], ["Ge", "4e", 0, 0, 0.3044], ["Ge", "8g", 0, 0.5, 0.0519]], "relaxed_in": "r²SCAN", "starting_structure": "a calculated one, made by putting other elements into a structure from the Materials Project or the Crystallography Open Database and relaxing it with the learned potential PET-OMat"}, "ground_state": {"method": "r²SCAN", "program": "dft", "energy_above_hull_meV_per_atom": 36, "magnetic_order": "none"}, "notes_on_the_results": {"notes": ["The free electrons' plasma energy is 3.72 eV (4.2 across c and 2.3 along c). The plasmon is given for light polarised across c, where the crystal conducts best. That polarisation's ε₁ first rises through zero at 0.97 eV, but with an ε₂ of 21 that is too damped to count as a plasmon. The lowest zero that is sharp, or has little loss, is the plasmon at 17.77 eV.", "Up to 8 eV, the mean ε₂ of the transitions between bands has a local peak of 33 at 1.7 eV. For light polarised across c, the ε₂ of the transitions between bands is already over 1 at 0.3 eV, the lowest energy that is looked at, so no onset is given. A clear window, in which it stays under 1 just above the plasmon, is looked for only where the plasmon lies under 5 eV.", "At 633 nm, by axis, ε is −1.2 + 28i across c and 5.0 + 19i along c. Depending on the polarisation, it reflects 60% across c and 49% along c, a contrast of 11 points.", "The absorption of a small sphere of it in water has no strong, clear peak between 0.5 and 5 eV, but rises to 44 μm² per μm³ by 5 eV. The sphere's plasmon needs ε₁ near −3.5 and a small ε₂.", "From 3.05 eV to 3.95 eV, ε₁ is negative for one polarisation and positive for another, and that is the widest of several such stretches. But to count as hyperbolic it has to be larger in size than ε₂ in both, and no such range is 0.05 eV wide. Within that stretch it comes nearest at 3.36 eV, where ε is −2.0 + 13i across c and 1.8 + 16i along c."]}, "run_times": {"this_property": ["r²SCAN single point with independent-particle optics (12 atoms, 324 k-points, 162-point k-mesh for the optics, 178 bands, k·p interpolation between the k-points): 2.5 min on 4 vCPUs (Intel Xeon)."]}}